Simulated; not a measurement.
{"formula": "Ti3PdAu", "space_group": "I4mm", "property": "relaxed structure and formation energy", "method": {"name": "r²SCAN", "program": "our DFT code", "known_error": "On alloys and other crystals with few anions or none in our tests, it missed measured formation enthalpies by 0.05 eV per atom and volumes by 1.5% on average."}, "notes": ["A learned potential took the relaxation's first steps, and DFT finished it. No distortion of lower symmetry was looked for, except any that an order of spins or orbitals brings, so the crystal may be unstable against one.", "The values with spin–orbit coupling rest on a further run, with no atom moved and the spins started along c. All the others leave it out. In our tests on six compounds, our DFT code and VASP differed by 0.01 eV per atom on average in the coupling's effect on the formation energy.", "The hull is built from a list of measured and predicted phases of these elements, in the same method. Most of those were relaxed by a learned potential and then loosely by DFT, which in a few left the potential's cell as it was.", "In our tests the cohesive energies of 22 transition metals missed by 0.4 eV per atom on average, and a compound carries its elements' errors in proportion.", "The states at the Fermi level are averaged over about 0.1 eV.", "A label such as Ti1 counts that element's sites, in the structure's order.", "Our list of phases has no other structure of this formula, so none was compared.", "r²SCAN can give a metal moments that are too large, or that the real one lacks, and can choose the wrong order."], "structure": {"cell": {"a": 3.309, "c": 15.204}, "sites": [["Ti", "2a", 0, 0, 0], ["Ti", "2a", 0, 0, 0.2153], ["Ti", "2a", 0, 0, 0.6045], ["Pd", "2a", 0, 0, 0.7973], ["Au", "2a", 0, 0, 0.4085]], "relaxed_in": "r²SCAN", "before_relaxation": {"source": "a calculated one from the Open Quantum Materials Database", "space_group": "I4mm", "cell": {"a": 3.23, "c": 15.891}, "sites": [["Ti", "2a", 0, 0, 0], ["Ti", "2a", 0, 0, 0.2095], ["Ti", "2a", 0, 0, 0.6023], ["Pd", "2a", 0, 0, 0.792], ["Au", "2a", 0, 0, 0.4056]]}}, "values": {"formation_energy_eV_per_atom": -0.409, "energy_above_hull_meV_per_atom": 72, "cohesive_energy_eV_per_atom": 4.72, "band_gap_eV": 0.0, "states_at_fermi_level_per_eV_per_atom": 0.57, "unenhanced_sommerfeld_coefficient_mJ_per_K2_per_mol_of_atoms": 1.33, "density_g_per_cm3": 8.92, "volume_Å3_per_atom": 16.65, "magnetic_order": "antiferromagnetic", "kind_of_order_is_decided_in_this_method": true, "net_moment_μB_per_formula_unit": 0.0, "formation_energy_with_spin_orbit_eV_per_atom": -0.421, "band_gap_with_spin_orbit_eV": 0.0, "states_at_fermi_level_with_spin_orbit_per_eV_per_atom": 0.58, "dimensions_of_bonding": 3, "is_polar": true, "nearest_neighbours_Å": {"Ti–Pd": 2.65, "Ti–Au": 2.72, "Ti–Ti": 2.83}, "neighbours": {"Ti1": "4 Au at 2.72 Å, 9 Ti (4 at 2.83, 1 at 3.27 and 4 at 3.31 Å) and 1 Pd at 3.08 Å", "Ti2": "4 Pd at 2.65 Å, 9 Ti (4 at 2.88, 1 at 3.27 and 4 at 3.31 Å) and 1 Au at 2.94 Å", "Ti3": "12 Ti (4 at 2.83, 4 at 2.88 and 4 at 3.31 Å), 1 Pd at 2.93 Å and 1 Au at 2.98 Å", "Pd": "6 Ti (4 at 2.65, 1 at 2.93 and 1 at 3.08 Å) and 4 Au at 2.89 Å", "Au": "6 Ti (4 at 2.72, 1 at 2.94 and 1 at 2.98 Å) and 4 Pd at 2.89 Å"}, "shortest_distances_of_other_pairs_Å": {"Pd–Pd": 3.31, "Au–Au": 3.31}, "lowest_mixture_of_other_formulas": [{"formula": "Ti3Au", "space_group": "Pm-3n", "share_of_atoms": 0.571, "formation_energy_eV_per_atom": -0.387, "structure_is_from": "the Materials Project"}, {"formula": "Ti2Pd3Au", "space_group": "P4mm", "share_of_atoms": 0.343, "formation_energy_eV_per_atom": -0.646, "structure_is_by_analogy": true}, {"formula": "Ti2Pd", "space_group": "I4/mmm", "share_of_atoms": 0.086, "formation_energy_eV_per_atom": -0.453, "structure_is_from": "the Materials Project"}], "energy_above_that_mixture_meV_per_atom": 72}, "notes_on_the_results": {"notes": ["The formation energy is relative to ω-Ti (lower in r²SCAN than its usual form), fcc Pd (ferromagnetic in r²SCAN, unlike the real metal; the moments lower it by about 10 meV per atom) and fcc Au."]}, "run_times": {"relaxation_and_ground_state": ["The learned potential PET-MAD, first guess at the structure, which DFT may not use (5 atoms): 11 s on 4 vCPUs (AMD EPYC).", "Our DFT code, r²SCAN single point, 11 runs: from 5 s (5 atoms, 512 k-points, light settings) to 55 s (10 atoms, 256 k-points, spin-polarised, light settings) on 4 vCPUs (AMD EPYC), summing to 5.5 min.", "Our DFT code, r²SCAN single point, 5 runs (spin-polarised): from 95 s (10 atoms, 288 k-points, light settings) to 5.9 min (20 atoms, 288 k-points) on 16 vCPUs, summing to 15 min.", "Our DFT code, r²SCAN relaxation (5 atoms, 512 k-points, spin-polarised, 11 steps): 4.3 min on 4 vCPUs (AMD EPYC).", "Our DFT code, r²SCAN relaxation (20 atoms, 128 k-points, spin-polarised, 6 steps): 6.1 min on 16 vCPUs (Intel Xeon).", "Our DFT code, r²SCAN single point with band energies (10 atoms, 540 k-points, bands at 376 k-points, spin-polarised): 2.9 min on 16 vCPUs (Intel Xeon).", "Our DFT code, r²SCAN single point with density of states (10 atoms, 120 k-points, 960-point k-mesh for the density of states, spin-polarised): 52 s on 16 vCPUs (Intel Xeon).", "Our DFT code, r²SCAN+SOC single point with density of states (10 atoms, 120 k-points, 960-point k-mesh for the density of states): 6.0 min on 16 vCPUs (Intel Xeon).", "Together these used 8.8 vCPU-hours."]}}